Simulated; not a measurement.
{"formula": "Mg2HfZrN4", "space_group": "P2/m", "property": "spin–orbit splittings at the band edges", "method": {"name": "r²SCAN with spin–orbit coupling", "program": "dft", "known_error": "In our tests on 11 semiconductors with no atom heavier than tellurium, r²SCAN's split-off energies were typically 5% under the measured ones (in Carrier and Wei, arXiv:cond-mat/0403409), while its gaps are usually too narrow, and its spin splittings have had only one test against measurement (Sakano et al., arXiv:1205.3005)."}, "notes": ["The bands, and so the gap, were made self-consistent with spin–orbit coupling, with no atom moved.", "The crystal has an inversion, which with time reversal keeps every level twofold, so no band's spins are split.", "Coordinates of k are in the reciprocal axes of the conventional cell.", "The remaining notes are on the crystal's structure and ground state.", "The gap in r²SCAN is typically 20 to 30% too narrow, by our tests."], "values": {"r²SCAN_gap_without_the_coupling_eV": 1.5, "r²SCAN_gap_with_the_coupling_eV": 1.46, "valence_top_at": "Γ", "conduction_bottom_at": "zone-boundary point k = (0.5, 0.5, −0.5)", "valence_spin_splitting_meV": 0, "valence_spin_splitting_coefficient_α_eV_Å": 0, "conduction_spin_splitting_meV": 0, "conduction_spin_splitting_coefficient_α_eV_Å": 0}, "structure": {"cell": {"a": 5.445, "b": 3.197, "c": 5.538, "beta": 109.82}, "sites": [["Mg", "1a", 0, 0, 0], ["Mg", "1f", 0, 0.5, 0.5], ["Hf", "1e", 0.5, 0.5, 0], ["Zr", "1g", 0.5, 0, 0.5], ["N", "2m", 0.2625, 0, 0.7561], ["N", "2n", 0.2623, 0.5, 0.2521]], "relaxed_in": "r²SCAN", "starting_structure": "a calculated one from the Alexandria database"}, "ground_state": {"method": "r²SCAN", "program": "dft", "energy_above_hull_meV_per_atom": 13, "magnetic_order": "none"}, "notes_on_the_results": {"notes": ["Without the coupling, the valence edge at Γ has three levels within 119 meV. With it, the second pair of levels there lies 49 meV lower than the first, and the third 148 meV lower. The closest fit to one threefold level has a split-off energy of 67 meV. That doesn't count as a value, since the fit misses one of the levels by 9.7 meV.", "Without the coupling, the conduction edge isn't a threefold level that lies clear of the other bands, so it gets no split-off energy."]}, "run_times": {"this_property": ["r²SCAN+SOC single point with band energies (8 atoms, 96 k-points, with a search for the band edges over many further k-points): 9 s on 16 vCPUs (AMD EPYC)."]}}